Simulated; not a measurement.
{"step": "Si3H8* → SiH3SiHSiH3* + H*", "covered_by": "iPr-dad*, 1 in the cell, or 0.6 a nm²", "abbreviations": {"iPr-dad": "1,4-diisopropyl-1,4-diazabutadiene, C8H16N2"}, "face": "CoSi(100)", "about": "Part of a network of reactions for the thermal atomic layer deposition of CoSi on itself. The slab was cut from the crystal at rev-vdW-DF2's lattice (a = 4.419 Å), and is 7.5 Å thick, with its lowest 50% of atoms held and Co and Si outermost. In rev-vdW-DF2 it had the lowest surface energy, by only 1 to 3%, of 29 endings of 6 low-index faces that aren't polar, each in its smallest cell, at chemical potentials midway between those of the film's equilibria with its two neighbouring solids. In rev-vdW-DF2's tests of this slab with Cl, CO and an adatom, a finer k-mesh than the energies' moved an energy of adsorption by up to 0.008 eV (0.5%), a wider cell (where the site was the same) by 0.005 eV (0.3%), and more held layers by 0.01 eV (0.7%), where the percentages are of those energies' mean size. The clean slab has no moment in rev-vdW-DF2, but r²SCAN+rVV10 has a magnetic state that is 20 meV an atom lower, which isn't used.", "method": "Plane-wave PAW DFT in our DFT code. rev-vdW-DF2 made the structures and vibrations, from starts that learned potentials proposed, and r²SCAN+rVV10, optB88-vdW and RPBE are single points on those structures. optB88-vdW is close kin to rev-vdW-DF2, so their agreement shows little. RPBE has no dispersion, so it binds large fragments too weakly, to the slab and to each other. A star marks what is adsorbed. Energies are electronic, with no zero-point energy unless they say so. PET-MAD ran with D3 dispersion. The slab is Co64Si64, with its lowest 64 atoms held, in a cell of 1.56 nm² by 25 Å, with a dipole correction. Its k-mesh is 2×2 shifted for structures and 2×2 shifted for energies, which are extrapolated from a Gaussian smearing of 0.2 eV. Each energy had a search for lower electronic states. rev-vdW-DF2's also tested for a magnet, and the other methods have spin only where it found one. In a bond or a structure the slab's atoms are marked (s) and the layer's (l), and z is from the slab's highest atom under the layer alone. Atoms count as bonded within 1.22 times the sum of their covalent radii plus 0.1 Å, and hollows of different stacking aren't told apart. Wavenumbers are with the slab held still, so by the reduced mass the stretch of a bond to one of its atoms is too low, by up to about half where that atom is much the lighter. The layer is held still too, so the stretch of a heavy atom's bond to one of its light atoms can be several times too low. The layer's copies are spectators, and whatever the equation names is added to them. Every structure has that same count, which stay whole on the slab but are arranged anew, and its energy is taken against the layer alone, as its own search arranged it, which needn't be the lowest way. What is added can squeeze the spectators into the rest of a small cell, which can cost more than on a wide face at this coverage. Only a metal atom that is added, bare or in a complex, may bond to spectators, and not if one of its ligands is their like. Any other bond to one counts as another species, and so as another step. Whether such a layer would form, or last at a process's temperature, isn't tested here. Each reactant and product is at its lowest found, in a cell of its own with the whole layer. But Si3H8* was sought by landing the free molecule, so a lower form may lie behind a barrier. A path may pass through such a form, and the values still count from the given one.", "the_layer_alone_in_rev-vdW-DF2": {"copies_by_their_bonds": {"C to 1 Co; C to 1 Co and 1 Si; N to 1 Co and 1 Si; N to 1 Si": 1}}, "search": "The learned potential PET-MAD began 18 scans and 40 guesses with the bonds half made, tried tops in 64 further arrangements of the spectators, and refined the lowest. DFT tried 3 of its lowest paths, and a lower one may exist. Moves between sites, of the spectators too, are taken to be faster than the step.", "known_errors": ["Against 15 barriers of small molecules on Ru, Rh, Ir and NiAl, derived from measurements (three are those of functionals that match molecular beams, one of them RPBE), the mean absolute error was 0.41 eV (46% of the mean size) in rev-vdW-DF2, 0.50 (55%) in r²SCAN+rVV10, 0.35 (39%) in optB88-vdW and 0.16 (18%) in RPBE. On average rev-vdW-DF2 put the 7 from the gas 0.56 eV (77%) too low, the 5 splittings on the surface 0.29 eV (31%) too low and the 3 recombinations 0.28 eV (22%) too high. In rev-vdW-DF2, 29 differences between them of over 0.2 eV (0.87 on average) were 58% off, and 86% had the right sign. So rev-vdW-DF2 missed our pass mark (0.2 eV and 25%, with differences under 50% off and 85% right in sign). RPBE met it. Trends between faces are barely tested. No measured case had a halogen, a precursor or a large ligand, or was on Mo or a silicide.", "That check is of clean faces. Among spectators only two values were checked, water's binding among O on Ru and CO's barrier to burning among O on Rh (with 0.44 of a layer, against the measured 0.5), and the mean absolute error was 0.18 eV (20% of the mean size) in rev-vdW-DF2, 0.33 (37%) in r²SCAN+rVV10, 0.18 (21%) in optB88-vdW and 0.27 (30%) in RPBE. These are too few for a pass.", "A lower arrangement may exist. A fragment that is no step's reactant has seldom had such a start.", "Of 161 random states and tops on covered faces, a search twice as long from another seed found one lower by over 0.1 eV for 29 (18%), by 1.12 eV at most, and only a higher one for 25. It found one for 1 of the 2 that had none.", "In 14 random cases with no spin in the narrower cells, VASP's r²SCAN+rVV10 gave the saddles' heights over their two ends within 0.008 eV of this program's on average (1.0% of their mean size), and 0.04 eV at worst."], "outcome": "The top is a saddle that was converged on DFT's forces, with a negative curvature along its mode. DFT relaxations from its two sides gave the structures before and after it. Those could stop at 0.05 eV/Å, so either may be a shelf and no true minimum.", "top_above_the_reactants_eV": {"covered": {"rev-vdW-DF2": 0.3, "r²SCAN+rVV10": 0.34, "optB88-vdW": 0.32, "RPBE": 0.31, "range": "0.04 eV, 13% of their mean size (0.04 eV without RPBE)"}}, "top_above_the_free_molecule_eV": {"covered": {"rev-vdW-DF2": -3.22, "r²SCAN+rVV10": -3.71, "optB88-vdW": -2.91, "RPBE": -1.53, "range": "2.18 eV, 77% of their mean size (0.80 eV without RPBE)", "signs": "agree"}, "clean": {"rev-vdW-DF2": -3.18, "r²SCAN+rVV10": -3.7, "optB88-vdW": -2.84, "RPBE": -1.79}}, "top_above_the_products_eV": {"covered": {"rev-vdW-DF2": 0.94, "r²SCAN+rVV10": 1.0, "optB88-vdW": 0.84, "RPBE": 0.78, "range": "0.22 eV, 25% of their mean size (0.16 eV without RPBE)"}, "clean": {"rev-vdW-DF2": 0.7, "r²SCAN+rVV10": 0.73, "optB88-vdW": 0.62, "RPBE": 0.69}}, "reaction_energy_eV": {"covered": {"rev-vdW-DF2": -0.64, "r²SCAN+rVV10": -0.66, "optB88-vdW": -0.53, "RPBE": -0.46, "range": "0.20 eV, 35% of their mean size (0.13 eV without RPBE)", "signs": "agree"}}, "rise_of_the_top_from_the_clean_face_eV": {"rev-vdW-DF2": -0.04, "r²SCAN+rVV10": -0.02, "optB88-vdW": -0.07, "RPBE": 0.26, "range": "0.33 eV, of values near zero (0.05 eV without RPBE)", "signs": "differ, but only by RPBE's"}, "entrance": "PET-MAD pressed the molecule through the layer onto the slab and lifted it off in several ways, and DFT relaxed only the highest point of the lowest one or two, with the height of its centre held and springs that keep its bonds from stretching far, which can raise it. A point whose layer then moved by over 0.8 Å is passed over, so the easiest way in may be lower. It lay 6.4 Å from the slab, and at -0.12 eV against the free molecule in rev-vdW-DF2. So no clear barrier over the gas was seen, but the potential may hide one further in. The layer moved by up to 0.3 Å in that relaxation, so a point further in may lie higher.", "rates": {"about": "By transition-state theory, at kT/h over the highest in free energy of the top and the two sides, with no tunnelling, diffusion or count of equivalent paths. Where two fragments meet, a constant is per site, and is to be multiplied by both coverages. The adsorbate's atoms vibrate harmonically on a rigid slab, with imaginary modes and those under 50 cm⁻¹ raised to that, which understates the entropy of what is loosely bound. They leave out the layer's own vibrations and the entropy of its arrangements.", "°C": [200, 300, 400], "forward": {"rev-vdW-DF2_zero_point_change_to_the_top_eV": -0.07, "rev-vdW-DF2_prefactor_over_the_top_at_300_°C_per_s": "1.2e+13", "log10_rate_constant_per_s": {"rev-vdW-DF2": [10.6, 11.1, 11.4], "r²SCAN+rVV10": [10.1, 10.7, 11.1], "optB88-vdW": [10.3, 10.9, 11.3], "RPBE": [10.4, 10.9, 11.3], "range": [0.5, 0.4, 0.3], "range_without_RPBE": [0.5, 0.4, 0.3]}}, "backward": {"rev-vdW-DF2_zero_point_change_to_the_top_eV": -0.01, "rev-vdW-DF2_prefactor_over_the_top_at_300_°C_per_s": "1.4e+13", "log10_rate_constant_per_s": {"rev-vdW-DF2": [3.2, 5.0, 6.2], "r²SCAN+rVV10": [2.6, 4.5, 5.8], "optB88-vdW": [4.2, 5.8, 7.0], "RPBE": [5.0, 6.4, 7.5], "range": [2.4, 1.9, 1.7], "range_without_RPBE": [1.6, 1.3, 1.2]}}, "from_the_gas": {"about": "Of an ideal gas that is trapped at every collision, and then either leaves or takes this step, on 15 sites a nm². It assumes a free way to where the path begins, which may be a ready hole in the layer, so the real chance may be orders of magnitude lower.", "collisions_per_site_and_s_at_10_Pa": [8400.0, 7600.0, 7000.0], "log10_chance_per_collision_if_the_way_in_is_free": {"rev-vdW-DF2": [0.0, 0.0, 0.0], "r²SCAN+rVV10": [0.0, 0.0, 0.0], "optB88-vdW": [0.0, 0.0, 0.0], "RPBE": [0.0, 0.0, 0.0], "range": [0.0, 0.0, 0.0], "range_without_RPBE": [0.0, 0.0, 0.0]}}}, "in_rev-vdW-DF2": {"apart": {"Si3H8*": "Si to 1 Co; H to 1 Co (×3); Si to 1 Co and 1 Si (×2)", "H*": "H to 1 Co", "SiH3SiHSiH3*": "Si to 1 Co and 1 Si; H to 1 Co (×3); Si to 2 Co and 3 Si; Si to 1 Co"}, "along_the_path": {"before": {"eV_against_the_top_on_the_structures_mesh": -0.29, "parting_Si5–H7_Å": 1.8, "bonded": "Si to 1 Co; H to 1 Co (×3); Si to 1 Co and 1 Si (×2)"}, "top": {"eV_against_the_top_on_the_structures_mesh": 0.0, "parting_Si5–H7_Å": 2.78, "bonded": "Si to 1 Co; H to 1 Co (×3); Si to 1 Co and 1 Si (×2)"}, "after": {"eV_against_the_top_on_the_structures_mesh": -0.06, "parting_Si5–H7_Å": 3.06, "bonded": "Si to 1 Co; H to 1 Co (×2); Si to 1 Co and 1 Si (×2); H to 2 Co"}}, "at_the_top": {"bonds_to_the_slab_Å": {"Si1–Co(s)": [2.32], "H4–Co(s)": [1.52], "Si5–Co(s)": [2.26], "Si5–Si(s)": [2.48], "H7–Co(s)": [1.54], "Si8–Co(s)": [2.31], "Si8–Si(s)": [2.4], "H11–Co(s)": [1.53]}, "own_bonds_Å": {"Si1–H2": 1.51, "Si1–H3": 1.51, "Si1–H4": 1.88, "Si1–Si5": 2.4, "Si5–H6": 1.51, "Si5–Si8": 2.75, "Si8–H9": 1.5, "Si8–H10": 1.5, "Si8–H11": 1.79}, "bader_charge_e": -0.24, "bader_charges_e": {"Si1": 1.59, "Si5": 0.68, "Si8": 1.54}, "work_function_eV": {"the_layer_alone": 3.91, "with_it": 4.13}, "wavenumbers_cm-1": "483i 88 94 157 168 232 233 283 310 315 329 381 403 416 457 508 570 616 631 647 691 747 883 890 922 1764 1800 1833 2021 2047 2066 2101 2115", "moment_of_the_cell_μB": {"the_layer_alone": 0.19, "with_it": 0}, "to_the_nearest_spectators_Å": ["H7–H(l) 1.82"], "structure_Å": "Si1 0.00 0.00 2.10; H2 -1.18 0.42 2.94; H3 0.84 -0.87 3.00; H4 -0.82 -1.55 1.43; Si5 1.42 1.92 1.86; H6 2.05 2.34 3.17; H7 3.90 2.43 0.70; Si8 -0.16 4.17 2.01; H9 0.87 4.72 2.95; H10 -1.36 3.72 2.79; H11 -0.62 5.81 1.47; Co(s) -0.55 -0.95 0.05; Si(s) 0.44 3.14 -0.07; Co(s) 2.60 2.11 -0.06; Co(s) -0.53 5.30 0.03; H(l) 4.81 2.69 2.26"}}, "notes": ["Some of the clean face's values are from a cell of another width.", "The clean face's top is no saddle."], "doubts": ["Some of these results are doubtful; see the notes after them."], "notes_on_the_results": {"doubts": ["In rev-vdW-DF2 1 of 4 starts of Si3H8* didn't stay as they were. The lowest of those became SiH3SiHSiH3* + H*, 0.06 eV above the given state, which may be short-lived.", "On PET-MAD 20 of 56 starts of Si3H8* broke up, so it may split where it reaches the slab, as most of those starts put it in a ready hole in the layer. Its state is only the lowest that stayed whole.", "The layer alone has a moment, but r²SCAN+rVV10 would make the whole slab a magnet. So that method ran without spin, and its energy includes rev-vdW-DF2's change with spin, of -0.00 eV."]}, "run_times": ["a search for a fragment's layers with the learned potential PET-MAD (284 atoms): 8,229 s on 16 vCPUs (AMD EPYC).", "anneals by molecular dynamics, and relaxations with a learned potential, and not DFT (154 atoms): 117 s on one shared H100.", "relaxations with a learned potential, and not DFT (154 atoms): 3 s on one shared H100.", "rev-vdW-DF2 relaxation of a slab in our DFT code, 5 runs (154 atoms): 309 to 691 s each on 16 vCPUs (AMD EPYC).", "rev-vdW-DF2 single point on a slab in our DFT code, with a search for lower electronic states, 4 runs (154 to 165 atoms): 78 to 3,207 s each on 16 vCPUs (AMD EPYC, Intel Xeon).", "a search for a fragment's poses with the learned potential PET-MAD (139 atoms): 1,536 s on 16 vCPUs (AMD EPYC).", "a search for a step's saddles with the learned potential PET-MAD, 2 runs (139 to 165 atoms): 1,199 to 1,568 s each on 16 vCPUs (AMD EPYC).", "a search for a fragment's poses among spectators with the learned potential PET-MAD (165 atoms): 1,836 s on 16 vCPUs (AMD EPYC).", "rev-vdW-DF2 search for a saddle and its ends in our DFT code, with the learned potential PET-MAD choosing the steps (165 atoms): 1,184 s on 16 vCPUs (AMD EPYC).", "r²SCAN+rVV10 single point on a slab in our DFT code, with a search for lower electronic states, 2 runs (154 to 165 atoms): 245 to 317 s each on 16 vCPUs (AMD EPYC, Intel Xeon).", "optB88-vdW single point on a slab in our DFT code, with a search for lower electronic states, 2 runs (154 to 165 atoms): 75 to 1,054 s each on 16 vCPUs (AMD EPYC, Intel Xeon).", "RPBE single point on a slab in our DFT code, with a search for lower electronic states, 2 runs (154 to 165 atoms): 148 to 1,480 s each on 16 vCPUs (Intel Xeon).", "rev-vdW-DF2 force constants of an adsorbate by finite differences in our DFT code, 2 runs (165 atoms): 672 to 1,058 s each on 16 vCPUs (AMD EPYC)."]}